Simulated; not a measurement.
{"formula": "YMg14Nb", "space_group": "Amm2", "property": "altermagnetism and spin splitting", "method": {"name": "r²SCAN", "program": "dft", "known_error": "Its classing of a given order agreed with a second analysis for all 137 antiferromagnets in our tests, so it is as sure as the calculated order and structure."}, "notes": ["The remaining notes are on the crystal's structure and ground state.", "A non-collinear magnetic order, of which none was calculated, may be lower.", "r²SCAN can give a metal moments that are too large, or that the real one lacks, and can choose the wrong order."], "caution": "The crystal's structure or ground state is in some doubt; see the notes after the results.", "structure": {"cell": {"a": 10.314, "b": 6.307, "c": 11.295}, "sites": [["Y", "2a", 0, 0, 0], ["Mg", "2b", 0.5, 0, 0.0045], ["Mg", "2b", 0.5, 0, 0.5019], ["Mg", "4c", 0.2389, 0, 0.3444], ["Mg", "4c", 0.2577, 0, 0.8394], ["Mg", "4d", 0, 0.2449, 0.7482], ["Mg", "4e", 0.5, 0.2473, 0.2535], ["Mg", "8f", 0.2513, 0.2442, 0.5895], ["Nb", "2a", 0, 0, 0.5035]], "relaxed_in": "r²SCAN", "starting_structure": "a calculated one from the Alexandria database"}, "values": {"is_altermagnet": false, "largest_spin_moment_within_a_sphere_μB": 1.76}, "ground_state": {"method": "r²SCAN", "program": "dft", "energy_above_hull_meV_per_atom": 98, "magnetic_order": "antiferromagnetic"}, "notes_on_the_results": {"notes": ["In the calculated order, spins are parallel out to 6.31 Å, and opposed in all of the Nb–Nb pairs at 6.47 Å. The real crystal's pattern can be another.", "It isn't an altermagnet, since a translation takes one spin's atoms to the other's, which makes the two spins' bands the same at every k-point. None of the orders that were searched is one.", "The remaining notes are on the crystal's structure and ground state.", "Learned potentials relaxed some other structures of this formula and put them higher, and DFT didn't calculate them, so one may still be lower."]}}